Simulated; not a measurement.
{"formula": "CuTaF6", "space_group": "R-3", "property": "band gap under pressure", "method": {"name": "r²SCAN, from cells of slightly less and more volume with the shape and atoms relaxed, at 0 K", "program": "dft", "known_error": "In our tests of r²SCAN on nine mostly stiff crystals without moments, the gap's dE/d ln V was on average 1.0 eV from the measured one and its dE/dP 7 meV per GPa, though a soft crystal's error per GPa can be many times that."}, "notes": ["The slopes leave out spin–orbit coupling, which can change them.", "The remaining notes are on the crystal's structure and ground state.", "r²SCAN puts Cu's and Ag's filled d levels too high, so such a compound's gap is typically 1 to 2 eV too narrow, and can close."], "caution": "Some of these results are doubtful; see the notes after them.", "structure": {"cell": {"a": 5.181, "c": 14.445}, "sites": [["Cu", "3a", 0, 0, 0], ["Ta", "3b", 0, 0, 0.5], ["F", "18f", 0.0219, 0.3772, 0.2438]], "relaxed_in": "r²SCAN", "starting_structure": "a calculated one from the Alexandria database"}, "values": {"gap_slope_with_pressure_meV_per_GPa": -20.4, "gap_slope_with_log_volume_eV": 0.3, "least_direct_gap_slope_with_log_volume_eV": 0.17, "hydrostatic_bulk_modulus_GPa": 14.8}, "ground_state": {"method": "r²SCAN", "program": "dft", "energy_above_hull_meV_per_atom": 55, "band_gap_eV": 1.33, "band_gap_with_spin_orbit_eV": 1.24, "magnetic_order": "none"}, "notes_on_the_results": {"notes": ["With 2% less and more volume (steps of 0.02 in ln V), and the shape and atoms relaxed, the pressure changes by +0.33 and −0.26 GPa, which is a bulk modulus of 14.8 GPa. Each 1% of volume changes a by 0.51% and c by −0.01%.", "The r²SCAN gap changes by −6 meV when squeezed and by +6 meV when stretched, so dE/d ln V is 0.30 eV and dE/dP is −20.4 meV per GPa.", "The least direct gap changes by −5 meV when squeezed and by +2 meV when stretched, so its dE/d ln V is 0.17 eV and its dE/dP is −11.2 meV per GPa. The two sides differ, so that slope is rough.", "A slope of under 1 eV in the volume is within the method's error, so even its sign is unsure."]}, "run_times": {"this_property": ["r²SCAN relaxation in a fixed cell, 7 runs (8 atoms, 7×7×7 k-mesh): from 3 s (1 step) to 8 s (2 steps) on 16 vCPUs, summing to 39 s.", "r²SCAN single point with band energies, 3 runs (8 atoms, 98 k-points, bands at 52 k-points): 7 to 13 s each on 4 vCPUs (Intel Xeon), summing to 33 s.", "Together these used 13 vCPU-minutes."]}}